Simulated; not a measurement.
{"material": "amorphous Sn₀.₆Hf₀.₄O₂ on 4H-SiC", "family": "amorphous insulators on GaN and silicon carbide", "design": {"channel": "4H-SiC", "host": "Sn", "guest": "Hf", "share": 0.4, "nitrogen": 0}, "what": "one periodic stack of amorphous Sn₀.₆Hf₀.₄O₂ and 4H-SiC(0001), with two interfaces", "formula": "Hf13Sn20C120H24O78Si120", "method": "Quenched from the melt with the learned potential PET-MAD, and partly relaxed in r²SCAN with the channel's inner planes held. The barriers use this stack's line-up, HSE06 edges for the channel, and dielectric-dependent PBE0 edges for the vibrating glass. The channel is two mirrored halves, whose backs are capped with hydrogen and face each other across a gap.", "check_against_measurements": {"summary": "Barriers for holes were compared with 18 photoemission values from three groups, mostly of simple oxides on GaN. A change of insulator within one group's values was 0.63 eV off, against 1.03 eV for predicting no change, but among the metal oxides alone it was hardly better than predicting no change. Barriers for electrons failed the same check (1.6 eV off, no better than no change), and oxynitrides, the interface's own dipole and the other properties are unchecked.", "properties": {"barrier for holes": {"bar": "missed, with an error in a change of 0.63 eV, where 0.5 was allowed and predicting no change gives 1.03", "least_change_taken_as_resolved": "0.65 eV"}}, "failed": {"barrier for electrons": "an error in a change of 1.63 eV, against a bar of 0.50 and 1.60 for predicting no change"}}, "known_limit": "Against 12 measured cases on GaN and SiC, ten of this method's conduction edges were within about 0.8 eV, as often high as low. MgO's was about 3 eV too low, and that of an oxide of Al and Ti 1.5 eV too high. So a change in the barrier for electrons between insulators was no better than predicting none.", "caveats": ["By our own rule, a cell is partly crystallised if its cations' strongest Bragg peak is over half a perfect crystal's. Glassy ones have 0.15 to 0.4 of it, and some lie between.", "The hybrid's gaps of these glasses can miss those of real films by about 2 eV either way. Silica's is 9.9 eV against a measured 8.9 (Afanas'ev and Stesmans, 2000), and MgO's barriers on GaN are 2.3 eV for holes and 0.1 for electrons, against a measured 1.2 and 2.8 (Supardan and colleagues, 2019)."], "quench_ps": 13.8, "partly_crystallised": false, "strongest_bragg_peak_of_the_cations": 0.346, "barriers_ev": {"electrons": -1.409, "holes": 2.425}, "r2scan_gap_at_one_k_point_ev": 1.442, "largest_force_left_ev_angstrom": 0.395, "structure_from_learned_potential": {"lattice_angstrom": [[9.228, 5.328, 0.0], [-9.228, 5.328, 0.0], [0.0, 0.0, 44.49]], "sites_fractional": [["Si", 0.9943, 0.5013, 0.6164], ["Si", 0.1665, 0.838, 0.6165], ["Si", 0.9966, 0.0039, 0.6165], ["Si", 0.1587, 0.3299, 0.6172], ["Si", 0.3304, 0.6656, 0.6161], ["Si", 0.33, 0.1665, 0.615], ["Si", 0.4982, 0.4956, 0.6152], ["Si", 0.6583, 0.8241, 0.6178], ["Si", 0.4944, 0.9969, 0.617], ["Si", 0.6635, 0.333, 0.6164], ["Si", 0.8308, 0.6667, 0.6165], ["Si", 0.8266, 0.1699, 0.6141], ["C", 0.1645, 0.6691, 0.6029], ["C", 0.3308, 0.9995, 0.6017], ["C", 0.1629, 0.167, 0.6015], ["C", 0.329, 0.4978, 0.6028], ["C", 0.4966, 0.8318, 0.6021], ["C", 0.4973, 0.3308, 0.6014], ["C", 0.6646, 0.6642, 0.6015], ["C", 0.827, 0.9981, 0.6034], ["C", 0.6588, 0.1642, 0.6015], ["C", 0.8296, 0.5003, 0.6015], ["C", 0.9991, 0.8364, 0.6029], ["C", 0.9969, 0.3357, 0.6015], ["Si", 0.1664, 0.6673, 0.5598], ["Si", 0.3328, 0.9995, 0.5594], ["Si", 0.1658, 0.1668, 0.5595], ["Si", 0.3323, 0.4995, 0.5599], ["Si", 0.4997, 0.8331, 0.5598], ["Si", 0.4999, 0.333, 0.5593], ["Si", 0.6664, 0.6663, 0.5596], ["Si", 0.832, 0.9991, 0.5601], ["Si", 0.6648, 0.166, 0.5594], ["Si", 0.8324, 0.4999, 0.5596], ["Si", 0.0002, 0.8342, 0.5599], ["Si", 0.9999, 0.3341, 0.5595], ["C", 0.1667, 0.5, 0.5453], ["C", 0.3333, 0.8333, 0.5453], ["C", 0.1667, 1.0, 0.5453], ["C", 0.3333, 0.3333, 0.5453], ["C", 0.5, 0.6667, 0.5453], ["C", 0.5, 0.1667, 0.5453], ["C", 0.6667, 0.5, 0.5453], ["C", 0.8333, 0.8333, 0.5453], ["C", 0.6667, 1.0, 0.5453], ["C", 0.8333, 0.3333, 0.5453], ["C", 0.0, 0.6667, 0.5453], ["C", 0.0, 0.1667, 0.5453], ["Si", 0.1667, 0.5, 0.5028], ["Si", 0.3333, 0.8333, 0.5028], ["Si", 0.1667, 1.0, 0.5028], ["Si", 0.3333, 0.3333, 0.5028], ["Si", 0.5, 0.6667, 0.5028], ["Si", 0.5, 0.1667, 0.5028], ["Si", 0.6667, 0.5, 0.5028], ["Si", 0.8333, 0.8333, 0.5028], ["Si", 0.6667, 1.0, 0.5028], ["Si", 0.8333, 0.3333, 0.5028], ["Si", 0.0, 0.6667, 0.5028], ["Si", 0.0, 0.1667, 0.5028], ["C", 0.1667, 0.6667, 0.4886], ["C", 0.3333, 0.0, 0.4886], ["C", 0.1667, 0.1667, 0.4886], ["C", 0.3333, 0.5, 0.4886], ["C", 0.5, 0.8333, 0.4886], ["C", 0.5, 0.3333, 0.4886], ["C", 0.6667, 0.6667, 0.4886], ["C", 0.8333, 0.0, 0.4886], ["C", 0.6667, 0.1667, 0.4886], ["C", 0.8333, 0.5, 0.4886], ["C", 0.0, 0.8333, 0.4886], ["C", 0.0, 0.3333, 0.4886], ["Si", 0.1667, 0.6667, 0.4462], ["Si", 0.3333, 0.0, 0.4462], ["Si", 0.1667, 0.1667, 0.4462], ["Si", 0.3333, 0.5, 0.4462], ["Si", 0.5, 0.8333, 0.4462], ["Si", 0.5, 0.3333, 0.4462], ["Si", 0.6667, 0.6667, 0.4462], ["Si", 0.8333, 0.0, 0.4462], ["Si", 0.6667, 0.1667, 0.4462], ["Si", 0.8333, 0.5, 0.4462], ["Si", 0.0, 0.8333, 0.4462], ["Si", 0.0, 0.3333, 0.4462], ["C", 1.0, 0.5, 0.4322], ["C", 0.1667, 0.8333, 0.4322], ["C", 0.0, 0.0, 0.4322], ["C", 0.1667, 0.3333, 0.4322], ["C", 0.3333, 0.6667, 0.4322], ["C", 0.3333, 0.1667, 0.4322], ["C", 0.5, 0.5, 0.4322], ["C", 0.6667, 0.8333, 0.4322], ["C", 0.5, 1.0, 0.4322], ["C", 0.6667, 0.3333, 0.4322], ["C", 0.8333, 0.6667, 0.4322], ["C", 0.8333, 0.1667, 0.4322], ["Si", 1.0, 0.5, 0.3896], ["Si", 0.1667, 0.8333, 0.3896], ["Si", 0.0, 0.0, 0.3896], ["Si", 0.1667, 0.3333, 0.3896], ["Si", 0.3333, 0.6667, 0.3896], ["Si", 0.3333, 0.1667, 0.3896], ["Si", 0.5, 0.5, 0.3896], ["Si", 0.6667, 0.8333, 0.3896], ["Si", 0.5, 1.0, 0.3896], ["Si", 0.6667, 0.3333, 0.3896], ["Si", 0.8333, 0.6667, 0.3896], ["Si", 0.8333, 0.1667, 0.3896], ["C", 0.1667, 0.6667, 0.3754], ["C", 0.3333, 0.0, 0.3754], ["C", 0.1667, 0.1667, 0.3754], ["C", 0.3333, 0.5, 0.3754], ["C", 0.5, 0.8333, 0.3754], ["C", 0.5, 0.3333, 0.3754], ["C", 0.6667, 0.6667, 0.3754], ["C", 0.8333, 0.0, 0.3754], ["C", 0.6667, 0.1667, 0.3754], ["C", 0.8333, 0.5, 0.3754], ["C", 0.0, 0.8333, 0.3754], ["C", 0.0, 0.3333, 0.3754], ["H", 0.1667, 0.6667, 0.3514], ["H", 0.3333, 0.0, 0.3514], ["H", 0.1667, 0.1667, 0.3514], ["H", 0.3333, 0.5, 0.3514], ["H", 0.5, 0.8333, 0.3514], ["H", 0.5, 0.3333, 0.3514], ["H", 0.6667, 0.6667, 0.3514], ["H", 0.8333, 0.0, 0.3514], ["H", 0.6667, 0.1667, 0.3514], ["H", 0.8333, 0.5, 0.3514], ["H", 0.0, 0.8333, 0.3514], ["H", 0.0, 0.3333, 0.3514], ["Si", 0.0026, 0.5084, 0.9998], ["Si", 0.1665, 0.8379, 0.9994], ["Si", 0.0004, 0.004, 0.9995], ["Si", 0.1672, 0.3393, 0.9988], ["Si", 0.3364, 0.6751, 0.9999], ["Si", 0.3356, 0.173, 0.9982], ["Si", 0.5022, 0.5027, 0.999], ["Si", 0.6682, 0.8372, 0.0006], ["Si", 0.5023, 0.0072, 0.0004], ["Si", 0.6694, 0.338, 0.9995], ["Si", 0.8331, 0.6707, 0.999], ["Si", 0.837, 0.1725, 0.9992], ["C", 0.1684, 0.672, 0.0142], ["C", 0.3334, 0.0049, 0.0135], ["C", 0.1683, 0.1716, 0.0131], ["C", 0.3362, 0.5053, 0.013], ["C", 0.5029, 0.8392, 0.0145], ["C", 0.502, 0.3374, 0.0139], ["C", 0.6667, 0.6698, 0.0139], ["C", 0.8337, 0.0046, 0.014], ["C", 0.6706, 0.1723, 0.0139], ["C", 0.835, 0.5049, 0.0137], ["C", 0.9998, 0.8366, 0.0138], ["C", 0.0007, 0.3393, 0.0137], ["Si", 0.1668, 0.6675, 0.0564], ["Si", 0.333, 0.001, 0.0561], ["Si", 0.1672, 0.1675, 0.0558], ["Si", 0.334, 0.5008, 0.0559], ["Si", 0.5005, 0.8342, 0.0566], ["Si", 0.5001, 0.3339, 0.0562], ["Si", 0.6665, 0.6669, 0.0563], ["Si", 0.8332, 0.0009, 0.0564], ["Si", 0.6676, 0.1678, 0.0563], ["Si", 0.8336, 0.5009, 0.0562], ["Si", 0.9999, 0.8338, 0.0561], ["Si", 0.9999, 0.3343, 0.0562], ["C", 0.1667, 0.5, 0.0706], ["C", 0.3333, 0.8333, 0.0706], ["C", 0.1667, 1.0, 0.0706], ["C", 0.3333, 0.3333, 0.0706], ["C", 0.5, 0.6667, 0.0706], ["C", 0.5, 0.1667, 0.0706], ["C", 0.6667, 0.5, 0.0706], ["C", 0.8333, 0.8333, 0.0706], ["C", 0.6667, 1.0, 0.0706], ["C", 0.8333, 0.3333, 0.0706], ["C", 0.0, 0.6667, 0.0706], ["C", 0.0, 0.1667, 0.0706], ["Si", 0.1667, 0.5, 0.1132], ["Si", 0.3333, 0.8333, 0.1132], ["Si", 0.1667, 1.0, 0.1132], ["Si", 0.3333, 0.3333, 0.1132], ["Si", 0.5, 0.6667, 0.1132], ["Si", 0.5, 0.1667, 0.1132], ["Si", 0.6667, 0.5, 0.1132], ["Si", 0.8333, 0.8333, 0.1132], ["Si", 0.6667, 1.0, 0.1132], ["Si", 0.8333, 0.3333, 0.1132], ["Si", 0.0, 0.6667, 0.1132], ["Si", 0.0, 0.1667, 0.1132], ["C", 0.1667, 0.6667, 0.1274], ["C", 0.3333, 0.0, 0.1274], ["C", 0.1667, 0.1667, 0.1274], ["C", 0.3333, 0.5, 0.1274], ["C", 0.5, 0.8333, 0.1274], ["C", 0.5, 0.3333, 0.1274], ["C", 0.6667, 0.6667, 0.1274], ["C", 0.8333, 0.0, 0.1274], ["C", 0.6667, 0.1667, 0.1274], ["C", 0.8333, 0.5, 0.1274], ["C", 0.0, 0.8333, 0.1274], ["C", 0.0, 0.3333, 0.1274], ["Si", 0.1667, 0.6667, 0.1698], ["Si", 0.3333, 0.0, 0.1698], ["Si", 0.1667, 0.1667, 0.1698], ["Si", 0.3333, 0.5, 0.1698], ["Si", 0.5, 0.8333, 0.1698], ["Si", 0.5, 0.3333, 0.1698], ["Si", 0.6667, 0.6667, 0.1698], ["Si", 0.8333, 0.0, 0.1698], ["Si", 0.6667, 0.1667, 0.1698], ["Si", 0.8333, 0.5, 0.1698], ["Si", 0.0, 0.8333, 0.1698], ["Si", 0.0, 0.3333, 0.1698], ["C", 1.0, 0.5, 0.1838], ["C", 0.1667, 0.8333, 0.1838], ["C", 0.0, 0.0, 0.1838], ["C", 0.1667, 0.3333, 0.1838], ["C", 0.3333, 0.6667, 0.1838], ["C", 0.3333, 0.1667, 0.1838], ["C", 0.5, 0.5, 0.1838], ["C", 0.6667, 0.8333, 0.1838], ["C", 0.5, 1.0, 0.1838], ["C", 0.6667, 0.3333, 0.1838], ["C", 0.8333, 0.6667, 0.1838], ["C", 0.8333, 0.1667, 0.1838], ["Si", 1.0, 0.5, 0.2264], ["Si", 0.1667, 0.8333, 0.2264], ["Si", 0.0, 0.0, 0.2264], ["Si", 0.1667, 0.3333, 0.2264], ["Si", 0.3333, 0.6667, 0.2264], ["Si", 0.3333, 0.1667, 0.2264], ["Si", 0.5, 0.5, 0.2264], ["Si", 0.6667, 0.8333, 0.2264], ["Si", 0.5, 1.0, 0.2264], ["Si", 0.6667, 0.3333, 0.2264], ["Si", 0.8333, 0.6667, 0.2264], ["Si", 0.8333, 0.1667, 0.2264], ["C", 0.1667, 0.6667, 0.2405], ["C", 0.3333, 0.0, 0.2405], ["C", 0.1667, 0.1667, 0.2405], ["C", 0.3333, 0.5, 0.2405], ["C", 0.5, 0.8333, 0.2405], ["C", 0.5, 0.3333, 0.2405], ["C", 0.6667, 0.6667, 0.2405], ["C", 0.8333, 0.0, 0.2405], ["C", 0.6667, 0.1667, 0.2405], ["C", 0.8333, 0.5, 0.2405], ["C", 0.0, 0.8333, 0.2405], ["C", 0.0, 0.3333, 0.2405], ["H", 0.1667, 0.6667, 0.2646], ["H", 0.3333, 0.0, 0.2646], ["H", 0.1667, 0.1667, 0.2646], ["H", 0.3333, 0.5, 0.2646], ["H", 0.5, 0.8333, 0.2646], ["H", 0.5, 0.3333, 0.2646], ["H", 0.6667, 0.6667, 0.2646], ["H", 0.8333, 0.0, 0.2646], ["H", 0.6667, 0.1667, 0.2646], ["H", 0.8333, 0.5, 0.2646], ["H", 0.0, 0.8333, 0.2646], ["H", 0.0, 0.3333, 0.2646], ["O", 0.6161, 0.0862, 0.7626], ["Sn", 0.0147, 0.3565, 0.936], ["O", 0.51, 0.9592, 0.8649], ["O", 0.5668, 0.2818, 0.789], ["O", 0.2336, 0.2161, 0.821], ["Sn", 0.4962, 0.7008, 0.8083], ["O", 0.0009, 0.0207, 0.6541], ["O", 0.6189, 0.4984, 0.9064], ["Sn", 0.4845, 0.8616, 0.9373], ["O", 0.7391, 0.3902, 0.8598], ["O", 0.4894, 0.3339, 0.8473], ["O", 0.1393, 0.6683, 0.7674], ["Sn", 0.9573, 0.18, 0.6789], ["O", 0.333, 0.6665, 0.6538], ["Hf", 0.5535, 0.1763, 0.8584], ["O", 0.4576, 0.6817, 0.8544], ["O", 0.1339, 0.4025, 0.7565], ["Hf", 0.6326, 0.8661, 0.8742], ["Hf", 0.8676, 0.021, 0.9314], ["O", 0.0361, 0.2668, 0.8433], ["O", 0.8673, 0.5127, 0.7086], ["O", 0.4065, 0.9381, 0.7252], ["O", 0.1341, 0.8136, 0.8214], ["Hf", 0.1753, 0.0469, 0.6822], ["O", 0.5943, 0.5733, 0.8125], ["O", 0.392, 0.3269, 0.7617], ["Sn", 0.9368, 0.8364, 0.8697], ["O", 0.3676, 0.7941, 0.8111], ["O", 0.7809, 0.8969, 0.7397], ["O", 0.8838, 0.6464, 0.8418], ["O", 0.0078, 0.5186, 0.9622], ["Sn", 0.4599, 0.1724, 0.7481], ["O", 0.3071, 0.0056, 0.7738], ["Sn", 0.9559, 0.5088, 0.868], ["O", 0.3513, 0.1898, 0.9618], ["O", 0.1099, 0.0949, 0.7671], ["Sn", 0.474, 0.6156, 0.6774], ["O", 0.4911, 0.7736, 0.7644], ["O", 0.3498, 0.0482, 0.8385], ["O", 0.8446, 0.0171, 0.8703], ["Sn", 0.6713, 0.6644, 0.9355], ["O", 0.3038, 0.1511, 0.7167], ["Hf", 0.352, 0.8312, 0.6849], ["O", 0.5134, 0.19, 0.901], ["Sn", 0.103, 0.3848, 0.8036], ["O", 0.1863, 0.6302, 0.8622], ["Sn", 0.1294, 0.7023, 0.9307], ["O", 0.0639, 0.1291, 0.7087], ["Hf", 0.2352, 0.3041, 0.7343], ["O", 0.51, 0.0172, 0.9642], ["O", 0.7504, 0.1005, 0.7022], ["O", 0.0002, 0.6931, 0.8953], ["Sn", 0.7441, 0.2565, 0.7892], ["O", 0.9018, 0.3726, 0.9021], ["O", 0.514, 0.5, 0.9615], ["Hf", 0.7567, 0.3042, 0.6891], ["O", 0.9589, 0.7902, 0.7739], ["O", 0.4723, 0.9788, 0.6536], ["Sn", 0.9739, 0.9274, 0.7426], ["O", 0.8406, 0.6778, 0.653], ["O", 0.1387, 0.3138, 0.6535], ["O", 0.669, 0.9823, 0.9144], ["O", 0.9874, 0.5111, 0.6527], ["O", 0.3182, 0.1535, 0.6512], ["Sn", 0.3403, 0.8373, 0.7685], ["Sn", 0.319, 0.5767, 0.8874], ["O", 0.8204, 0.1892, 0.6504], ["O", 0.1743, 0.5426, 0.9183], ["O", 0.6681, 0.3357, 0.9628], ["O", 0.306, 0.3875, 0.8846], ["O", 0.9931, 0.4796, 0.8214], ["O", 0.6382, 0.7935, 0.6536], ["O", 0.1619, 0.3501, 0.9629], ["Hf", 0.0326, 0.5053, 0.7343], ["O", 0.6671, 0.8839, 0.8231], ["Hf", 0.8514, 0.0658, 0.8264], ["O", 0.3199, 0.4906, 0.8053], ["Hf", 0.6329, 0.9472, 0.7321], ["O", 0.6662, 0.8349, 0.9625], ["O", 0.8775, 0.4513, 0.7687], ["Sn", 0.9863, 0.669, 0.6793], ["O", 0.8231, 0.6663, 0.9626], ["O", 0.7112, 0.1648, 0.8299], ["O", 0.1211, 0.015, 0.8799], ["O", 0.1583, 0.6754, 0.704], ["Hf", 0.5177, 0.3082, 0.9344], ["Hf", 0.975, 0.6461, 0.7982], ["O", 0.4964, 0.4812, 0.6516], ["O", 0.8526, 0.1773, 0.9615], ["Sn", 0.1366, 0.2049, 0.8726], ["Sn", 0.6577, 0.525, 0.8584], ["O", 0.3471, 0.4645, 0.7072], ["O", 0.3203, 0.8241, 0.9086], ["O", 0.6676, 0.3312, 0.6525], ["O", 0.027, 0.1961, 0.9116], ["O", 0.9108, 0.2077, 0.7897], ["O", 0.5114, 0.7048, 0.9113], ["O", 0.8374, 0.835, 0.9135], ["O", 0.6074, 0.263, 0.7175], ["O", 0.7188, 0.729, 0.8652], ["Sn", 0.4326, 0.367, 0.8059], ["Sn", 0.3036, 0.844, 0.8497], ["O", 0.4952, 0.7802, 0.7026], ["O", 0.341, 0.6977, 0.9636], ["O", 0.1604, 0.8383, 0.9628], ["O", 0.0347, 0.857, 0.7057], ["O", 0.1702, 0.8471, 0.6557], ["Hf", 0.1651, 0.0154, 0.8066], ["O", 0.9739, 0.3464, 0.7039], ["O", 0.9853, 0.0038, 0.9636], ["O", 0.9716, 0.9594, 0.8265]]}, "structure_after_r2scan": {"lattice_angstrom": [[9.228, 5.328, 0.0], [-9.228, 5.328, 0.0], [0.0, 0.0, 44.49]], "sites_fractional": [["Si", 0.995, 0.4979, 0.6163], ["Si", 0.1691, 0.836, 0.6159], ["Si", 0.0003, 0.0014, 0.6163], ["Si", 0.1609, 0.3284, 0.6169], ["Si", 0.3337, 0.6635, 0.6162], ["Si", 0.3326, 0.1661, 0.6143], ["Si", 0.5009, 0.4937, 0.6142], ["Si", 0.6613, 0.8229, 0.6175], ["Si", 0.4963, 0.9948, 0.6172], ["Si", 0.6649, 0.3325, 0.6157], ["Si", 0.8338, 0.6654, 0.6168], ["Si", 0.8287, 0.1686, 0.6155], ["C", 0.1662, 0.6661, 0.6036], ["C", 0.3332, 0.9983, 0.6017], ["C", 0.1648, 0.1657, 0.6013], ["C", 0.3311, 0.4965, 0.6027], ["C", 0.4987, 0.8305, 0.6023], ["C", 0.4992, 0.3293, 0.6006], ["C", 0.6678, 0.6634, 0.6015], ["C", 0.83, 0.998, 0.6041], ["C", 0.6615, 0.1629, 0.6023], ["C", 0.8317, 0.4994, 0.6015], ["C", 0.0009, 0.8342, 0.6029], ["C", 0.9974, 0.3332, 0.6018], ["Si", 0.1667, 0.6666, 0.5598], ["Si", 0.3333, 0.9993, 0.5593], ["Si", 0.1662, 0.1666, 0.5593], ["Si", 0.3327, 0.4992, 0.5597], ["Si", 0.5, 0.8329, 0.5598], ["Si", 0.5002, 0.3326, 0.5588], ["Si", 0.6673, 0.6661, 0.5594], ["Si", 0.8324, 0.9993, 0.5602], ["Si", 0.6653, 0.1656, 0.5596], ["Si", 0.8327, 0.4998, 0.5594], ["Si", 0.0004, 0.8336, 0.5598], ["Si", 0.9996, 0.3335, 0.5595], ["C", 0.1667, 0.5, 0.5453], ["C", 0.3333, 0.8333, 0.5453], ["C", 0.1667, 1.0, 0.5453], ["C", 0.3333, 0.3333, 0.5453], ["C", 0.5, 0.6667, 0.5453], ["C", 0.5, 0.1667, 0.5453], ["C", 0.6667, 0.5, 0.5453], ["C", 0.8333, 0.8333, 0.5453], ["C", 0.6667, 1.0, 0.5453], ["C", 0.8333, 0.3333, 0.5453], ["C", 0.0, 0.6667, 0.5453], ["C", 0.0, 0.1667, 0.5453], ["Si", 0.1667, 0.5, 0.5028], ["Si", 0.3333, 0.8333, 0.5028], ["Si", 0.1667, 1.0, 0.5028], ["Si", 0.3333, 0.3333, 0.5028], ["Si", 0.5, 0.6667, 0.5028], ["Si", 0.5, 0.1667, 0.5028], ["Si", 0.6667, 0.5, 0.5028], ["Si", 0.8333, 0.8333, 0.5028], ["Si", 0.6667, 1.0, 0.5028], ["Si", 0.8333, 0.3333, 0.5028], ["Si", 0.0, 0.6667, 0.5028], ["Si", 0.0, 0.1667, 0.5028], ["C", 0.1667, 0.6667, 0.4886], ["C", 0.3333, 0.0, 0.4886], ["C", 0.1667, 0.1667, 0.4886], ["C", 0.3333, 0.5, 0.4886], ["C", 0.5, 0.8333, 0.4886], ["C", 0.5, 0.3333, 0.4886], ["C", 0.6667, 0.6667, 0.4886], ["C", 0.8333, 0.0, 0.4886], ["C", 0.6667, 0.1667, 0.4886], ["C", 0.8333, 0.5, 0.4886], ["C", 0.0, 0.8333, 0.4886], ["C", 0.0, 0.3333, 0.4886], ["Si", 0.1667, 0.6667, 0.4462], ["Si", 0.3333, 0.0, 0.4462], ["Si", 0.1667, 0.1667, 0.4462], ["Si", 0.3333, 0.5, 0.4462], ["Si", 0.5, 0.8333, 0.4462], ["Si", 0.5, 0.3333, 0.4462], ["Si", 0.6667, 0.6667, 0.4462], ["Si", 0.8333, 0.0, 0.4462], ["Si", 0.6667, 0.1667, 0.4462], ["Si", 0.8333, 0.5, 0.4462], ["Si", 0.0, 0.8333, 0.4462], ["Si", 0.0, 0.3333, 0.4462], ["C", 1.0, 0.5, 0.4322], ["C", 0.1667, 0.8333, 0.4322], ["C", 0.0, 0.0, 0.4322], ["C", 0.1667, 0.3333, 0.4322], ["C", 0.3333, 0.6667, 0.4322], ["C", 0.3333, 0.1667, 0.4322], ["C", 0.5, 0.5, 0.4322], ["C", 0.6667, 0.8333, 0.4322], ["C", 0.5, 1.0, 0.4322], ["C", 0.6667, 0.3333, 0.4322], ["C", 0.8333, 0.6667, 0.4322], ["C", 0.8333, 0.1667, 0.4322], ["Si", 1.0, 0.5, 0.3896], ["Si", 0.1667, 0.8333, 0.3896], ["Si", 0.0, 0.0, 0.3896], ["Si", 0.1667, 0.3333, 0.3896], ["Si", 0.3333, 0.6667, 0.3896], ["Si", 0.3333, 0.1667, 0.3896], ["Si", 0.5, 0.5, 0.3896], ["Si", 0.6667, 0.8333, 0.3896], ["Si", 0.5, 1.0, 0.3896], ["Si", 0.6667, 0.3333, 0.3896], ["Si", 0.8333, 0.6667, 0.3896], ["Si", 0.8333, 0.1667, 0.3896], ["C", 0.1667, 0.6667, 0.3754], ["C", 0.3333, 0.0, 0.3754], ["C", 0.1667, 0.1667, 0.3754], ["C", 0.3333, 0.5, 0.3754], ["C", 0.5, 0.8333, 0.3754], ["C", 0.5, 0.3333, 0.3754], ["C", 0.6667, 0.6667, 0.3754], ["C", 0.8333, 0.0, 0.3754], ["C", 0.6667, 0.1667, 0.3754], ["C", 0.8333, 0.5, 0.3754], ["C", 0.0, 0.8333, 0.3754], ["C", 0.0, 0.3333, 0.3754], ["H", 0.1667, 0.6667, 0.3514], ["H", 0.3333, 0.0, 0.3514], ["H", 0.1667, 0.1667, 0.3514], ["H", 0.3333, 0.5, 0.3514], ["H", 0.5, 0.8333, 0.3514], ["H", 0.5, 0.3333, 0.3514], ["H", 0.6667, 0.6667, 0.3514], ["H", 0.8333, 0.0, 0.3514], ["H", 0.6667, 0.1667, 0.3514], ["H", 0.8333, 0.5, 0.3514], ["H", 0.0, 0.8333, 0.3514], ["H", 0.0, 0.3333, 0.3514], ["Si", 0.0017, 0.5029, 0.9992], ["Si", 0.1644, 0.8332, 0.999], ["Si", 0.0001, 0.998, 0.0017], ["Si", 0.169, 0.3363, 0.0003], ["Si", 0.3353, 0.6742, 0.9997], ["Si", 0.334, 0.1685, 0.9985], ["Si", 0.5002, 0.4987, 0.9998], ["Si", 0.666, 0.8339, 0.0018], ["Si", 0.5018, 0.0042, 0.0001], ["Si", 0.6674, 0.3346, 0.9993], ["Si", 0.8329, 0.6675, 0.9995], ["Si", 0.8374, 0.1706, 1.0], ["C", 0.1665, 0.668, 0.0137], ["C", 0.3323, 0.0008, 0.013], ["C", 0.168, 0.1681, 0.0138], ["C", 0.3363, 0.505, 0.0132], ["C", 0.5013, 0.8369, 0.0145], ["C", 0.5005, 0.3337, 0.014], ["C", 0.666, 0.6666, 0.0141], ["C", 0.833, 0.0019, 0.0145], ["C", 0.6697, 0.1698, 0.0136], ["C", 0.8346, 0.5012, 0.0131], ["C", 0.9996, 0.8317, 0.0146], ["C", 0.0015, 0.3369, 0.0139], ["Si", 0.1663, 0.6666, 0.0563], ["Si", 0.3327, 0.0, 0.0559], ["Si", 0.1674, 0.1668, 0.0563], ["Si", 0.3343, 0.5012, 0.0562], ["Si", 0.5001, 0.8338, 0.0568], ["Si", 0.5, 0.3331, 0.0563], ["Si", 0.6664, 0.6662, 0.0566], ["Si", 0.833, 0.0005, 0.0568], ["Si", 0.6674, 0.1673, 0.0563], ["Si", 0.8338, 0.5001, 0.0561], ["Si", 0.0001, 0.8325, 0.0566], ["Si", 1.0, 0.334, 0.0564], ["C", 0.1667, 0.5, 0.0706], ["C", 0.3333, 0.8333, 0.0706], ["C", 0.1667, 1.0, 0.0706], ["C", 0.3333, 0.3333, 0.0706], ["C", 0.5, 0.6667, 0.0706], ["C", 0.5, 0.1667, 0.0706], ["C", 0.6667, 0.5, 0.0706], ["C", 0.8333, 0.8333, 0.0706], ["C", 0.6667, 1.0, 0.0706], ["C", 0.8333, 0.3333, 0.0706], ["C", 0.0, 0.6667, 0.0706], ["C", 0.0, 0.1667, 0.0706], ["Si", 0.1667, 0.5, 0.1132], ["Si", 0.3333, 0.8333, 0.1132], ["Si", 0.1667, 1.0, 0.1132], ["Si", 0.3333, 0.3333, 0.1132], ["Si", 0.5, 0.6667, 0.1132], ["Si", 0.5, 0.1667, 0.1132], ["Si", 0.6667, 0.5, 0.1132], ["Si", 0.8333, 0.8333, 0.1132], ["Si", 0.6667, 1.0, 0.1132], ["Si", 0.8333, 0.3333, 0.1132], ["Si", 0.0, 0.6667, 0.1132], ["Si", 0.0, 0.1667, 0.1132], ["C", 0.1667, 0.6667, 0.1274], ["C", 0.3333, 0.0, 0.1274], ["C", 0.1667, 0.1667, 0.1274], ["C", 0.3333, 0.5, 0.1274], ["C", 0.5, 0.8333, 0.1274], ["C", 0.5, 0.3333, 0.1274], ["C", 0.6667, 0.6667, 0.1274], ["C", 0.8333, 0.0, 0.1274], ["C", 0.6667, 0.1667, 0.1274], ["C", 0.8333, 0.5, 0.1274], ["C", 0.0, 0.8333, 0.1274], ["C", 0.0, 0.3333, 0.1274], ["Si", 0.1667, 0.6667, 0.1698], ["Si", 0.3333, 0.0, 0.1698], ["Si", 0.1667, 0.1667, 0.1698], ["Si", 0.3333, 0.5, 0.1698], ["Si", 0.5, 0.8333, 0.1698], ["Si", 0.5, 0.3333, 0.1698], ["Si", 0.6667, 0.6667, 0.1698], ["Si", 0.8333, 0.0, 0.1698], ["Si", 0.6667, 0.1667, 0.1698], ["Si", 0.8333, 0.5, 0.1698], ["Si", 0.0, 0.8333, 0.1698], ["Si", 0.0, 0.3333, 0.1698], ["C", 1.0, 0.5, 0.1838], ["C", 0.1667, 0.8333, 0.1838], ["C", 0.0, 0.0, 0.1838], ["C", 0.1667, 0.3333, 0.1838], ["C", 0.3333, 0.6667, 0.1838], ["C", 0.3333, 0.1667, 0.1838], ["C", 0.5, 0.5, 0.1838], ["C", 0.6667, 0.8333, 0.1838], ["C", 0.5, 1.0, 0.1838], ["C", 0.6667, 0.3333, 0.1838], ["C", 0.8333, 0.6667, 0.1838], ["C", 0.8333, 0.1667, 0.1838], ["Si", 1.0, 0.5, 0.2264], ["Si", 0.1667, 0.8333, 0.2264], ["Si", 0.0, 0.0, 0.2264], ["Si", 0.1667, 0.3333, 0.2264], ["Si", 0.3333, 0.6667, 0.2264], ["Si", 0.3333, 0.1667, 0.2264], ["Si", 0.5, 0.5, 0.2264], ["Si", 0.6667, 0.8333, 0.2264], ["Si", 0.5, 1.0, 0.2264], ["Si", 0.6667, 0.3333, 0.2264], ["Si", 0.8333, 0.6667, 0.2264], ["Si", 0.8333, 0.1667, 0.2264], ["C", 0.1667, 0.6667, 0.2405], ["C", 0.3333, 0.0, 0.2405], ["C", 0.1667, 0.1667, 0.2405], ["C", 0.3333, 0.5, 0.2405], ["C", 0.5, 0.8333, 0.2405], ["C", 0.5, 0.3333, 0.2405], ["C", 0.6667, 0.6667, 0.2405], ["C", 0.8333, 0.0, 0.2405], ["C", 0.6667, 0.1667, 0.2405], ["C", 0.8333, 0.5, 0.2405], ["C", 0.0, 0.8333, 0.2405], ["C", 0.0, 0.3333, 0.2405], ["H", 0.1667, 0.6667, 0.2646], ["H", 0.3333, 0.0, 0.2646], ["H", 0.1667, 0.1667, 0.2646], ["H", 0.3333, 0.5, 0.2646], ["H", 0.5, 0.8333, 0.2646], ["H", 0.5, 0.3333, 0.2646], ["H", 0.6667, 0.6667, 0.2646], ["H", 0.8333, 0.0, 0.2646], ["H", 0.6667, 0.1667, 0.2646], ["H", 0.8333, 0.5, 0.2646], ["H", 0.0, 0.8333, 0.2646], ["H", 0.0, 0.3333, 0.2646], ["O", 0.6546, 0.06, 0.7628], ["Sn", 0.0335, 0.3463, 0.9363], ["O", 0.5459, 0.9424, 0.8659], ["O", 0.6059, 0.2692, 0.7839], ["O", 0.2792, 0.2115, 0.8131], ["Sn", 0.5234, 0.6837, 0.8109], ["O", 0.011, 0.0145, 0.6541], ["O", 0.6135, 0.4866, 0.9063], ["Sn", 0.4941, 0.8641, 0.9359], ["O", 0.7675, 0.3783, 0.8698], ["O", 0.5358, 0.321, 0.8434], ["O", 0.1808, 0.6568, 0.767], ["Sn", 0.9736, 0.1666, 0.6785], ["O", 0.3415, 0.6618, 0.6543], ["Hf", 0.5851, 0.1615, 0.8608], ["O", 0.501, 0.6483, 0.8575], ["O", 0.1632, 0.3879, 0.7548], ["Hf", 0.673, 0.8464, 0.8772], ["Hf", 0.8608, 0.0031, 0.937], ["O", 0.071, 0.241, 0.8402], ["O", 0.8907, 0.5161, 0.7092], ["O", 0.4362, 0.9276, 0.7274], ["O", 0.1511, 0.8025, 0.8303], ["Hf", 0.1927, 0.0384, 0.6809], ["O", 0.6304, 0.5645, 0.8119], ["O", 0.4348, 0.3186, 0.7573], ["Sn", 0.994, 0.809, 0.8604], ["O", 0.3913, 0.7776, 0.8141], ["O", 0.7993, 0.8537, 0.7478], ["O", 0.901, 0.5989, 0.8366], ["O", 0.0106, 0.5054, 0.9607], ["Sn", 0.4875, 0.1515, 0.7449], ["O", 0.3488, 0.9962, 0.7758], ["Sn", 0.9883, 0.4871, 0.8659], ["O", 0.3484, 0.1807, 0.9619], ["O", 0.1443, 0.0839, 0.7651], ["Sn", 0.4859, 0.6088, 0.6758], ["O", 0.5201, 0.7535, 0.7669], ["O", 0.3846, 0.037, 0.84], ["O", 0.8742, 0.0243, 0.8698], ["Sn", 0.6653, 0.6489, 0.9373], ["O", 0.3317, 0.1276, 0.7148], ["Hf", 0.3749, 0.8273, 0.686], ["O", 0.5228, 0.1739, 0.9018], ["Sn", 0.1425, 0.3585, 0.802], ["O", 0.2237, 0.6142, 0.8624], ["Sn", 0.1509, 0.6933, 0.9319], ["O", 0.1027, 0.1356, 0.7068], ["Hf", 0.2675, 0.2937, 0.7329], ["O", 0.5117, 0.0139, 0.9635], ["O", 0.7995, 0.0387, 0.7033], ["O", 0.0232, 0.6685, 0.8927], ["Sn", 0.7763, 0.2385, 0.787], ["O", 0.9693, 0.3343, 0.8933], ["O", 0.5077, 0.4912, 0.962], ["Hf", 0.7875, 0.324, 0.6848], ["O", 0.0242, 0.7933, 0.7766], ["O", 0.4778, 0.9745, 0.6542], ["Sn", 0.9998, 0.9093, 0.7447], ["O", 0.8487, 0.6734, 0.6536], ["O", 0.1423, 0.314, 0.6532], ["O", 0.6799, 0.9819, 0.9142], ["O", 0.9838, 0.5009, 0.6534], ["O", 0.3269, 0.1575, 0.6506], ["Sn", 0.3811, 0.8278, 0.7707], ["Sn", 0.3382, 0.5464, 0.8879], ["O", 0.8275, 0.1876, 0.6526], ["O", 0.1977, 0.536, 0.9195], ["O", 0.6635, 0.3316, 0.9624], ["O", 0.3001, 0.3468, 0.8876], ["O", 0.0408, 0.464, 0.8202], ["O", 0.6427, 0.7905, 0.6533], ["O", 0.1747, 0.3468, 0.9643], ["Hf", 0.0624, 0.4967, 0.7324], ["O", 0.6935, 0.8657, 0.8261], ["Hf", 0.8753, 0.0505, 0.8253], ["O", 0.3564, 0.4784, 0.804], ["Hf", 0.6656, 0.917, 0.7335], ["O", 0.6616, 0.8302, 0.9638], ["O", 0.9118, 0.4426, 0.7682], ["Sn", 0.0008, 0.6708, 0.6789], ["O", 0.8224, 0.6607, 0.9629], ["O", 0.7468, 0.1651, 0.8292], ["O", 0.1295, 0.9935, 0.8805], ["O", 0.1763, 0.6707, 0.7028], ["Hf", 0.5105, 0.2916, 0.9339], ["Hf", 0.0131, 0.6223, 0.7969], ["O", 0.5042, 0.4745, 0.6504], ["O", 0.8578, 0.1758, 0.9622], ["Sn", 0.1102, 0.1691, 0.8785], ["Sn", 0.6855, 0.51, 0.8601], ["O", 0.3684, 0.4554, 0.7059], ["O", 0.3289, 0.8302, 0.9071], ["O", 0.6709, 0.3342, 0.6521], ["O", 0.0381, 0.1659, 0.9194], ["O", 0.9424, 0.1909, 0.7882], ["O", 0.513, 0.6952, 0.913], ["O", 0.8018, 0.822, 0.9136], ["O", 0.6456, 0.2346, 0.7159], ["O", 0.7797, 0.7222, 0.8641], ["Sn", 0.4812, 0.3598, 0.8018], ["Sn", 0.3362, 0.8344, 0.8542], ["O", 0.5079, 0.7624, 0.7043], ["O", 0.3386, 0.706, 0.9631], ["O", 0.1517, 0.8255, 0.9622], ["O", 0.0485, 0.8481, 0.706], ["O", 0.1761, 0.845, 0.6555], ["Hf", 0.2025, 0.0072, 0.8058], ["O", 0.9788, 0.3296, 0.7043], ["O", 0.9835, 0.9811, 0.9659], ["O", 0.0029, 0.95, 0.8243]]}, "definitions": "The barrier for holes is the channel's valence edge less the insulator's, and that for electrons is the insulator's conduction edge less the channel's. By our own rule, the glass's valence edge passes over one filled level for every 20 anions, which in oxides usually puts it 0.2 to 0.7 eV under the highest, and with nitrogen can put it further. Its conduction edge passes over up to as many empty levels that are spread over fewer than ten atoms.", "run_times": ["r²SCAN and HSE06 on the channel's crystal (8 atoms): 8 s on 16 vCPUs (Intel Xeon).", "melt, quench and vibrations of the glass with PET-MAD, 6 runs (105 atoms): 1,326 to 1,436 s each on 4 vCPUs (Intel Xeon).", "r²SCAN relaxation of the glass in the DFT code, 6 runs (105 atoms): 171 to 917 s each on 16 vCPUs (AMD EPYC, Intel Xeon).", "levels of the glass in the DFT code, once with HSE06 and twice with dielectric-dependent PBE0, 6 runs (105 atoms): 366 to 795 s each on 16 vCPUs (AMD EPYC, Intel Xeon).", "melt and quench of the insulator on the channel with PET-MAD, 10 runs (279 atoms): 666 to 2,263 s each on 16 vCPUs (AMD EPYC, Intel Xeon).", "r²SCAN relaxation of the stack in the DFT code, 10 runs (375 atoms): 201 to 665 s each on 16 vCPUs (AMD EPYC, Intel Xeon)."]}